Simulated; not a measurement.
{"formula": "CuTa2O6", "space_group": "Pmmm", "property": "relaxed structure and formation energy", "method": {"name": "r²SCAN", "program": "dft", "known_error": "On oxides and halides in our tests, it missed measured formation enthalpies by 0.07 eV per atom and volumes by 1% on average. Its competing phases and elements may have used any of our builds. Put on one zero, their energies agreed within 0.13 meV per atom in nine of ten, but about one magnetic run in fifty ended in another state."}, "notes": ["A learned potential took the relaxation's first steps, and DFT finished it. No distortion of lower symmetry was looked for, except any that an order of spins or orbitals brings, so the crystal may be unstable against one.", "The values with spin–orbit coupling rest on a further run, with no atom moved and the spins started along c. All the others leave it out.", "The hull is built from a list of measured and predicted phases of these elements, in the same method. Most of those were relaxed by a learned potential and then loosely by DFT, which in a few left the potential's cell as it was.", "In our tests the cohesive energies of 22 transition metals missed by 0.4 eV per atom on average, and a compound carries its elements' errors in proportion.", "A label such as Cu1 counts that element's sites, in the structure's order.", "The formation energy is relative to fcc Cu, bcc Ta and O₂ molecules.", "The relaxed crystal is itself among the listed phases, one from the Materials Project.", "r²SCAN can choose the wrong magnetic order, or give one to a crystal that really has none."], "caution": "Some of these results are doubtful; see the notes after them.", "values": {"formation_energy_eV_per_atom": -2.57, "energy_above_hull_meV_per_atom": 5, "cohesive_energy_eV_per_atom": 6.66, "band_gap_eV": 1.15, "density_g_per_cm3": 8.15, "volume_Å3_per_atom": 11.8, "magnetic_order": "ferrimagnetic", "kind_of_order_is_decided_in_this_method": true, "net_moment_μB_per_formula_unit": 0.5, "formation_energy_with_spin_orbit_eV_per_atom": -2.566, "band_gap_with_spin_orbit_eV": 1.14, "dimensions_of_bonding": 3, "is_polar": false, "nearest_neighbours_Å": {"Ta–O": 1.92, "Cu–O": 1.95}, "neighbours": {"Cu1, Cu3, Cu5 and Cu6": "8 O (4 at 1.95 to 1.99 and 4 at 2.69 to 2.80 Å) [CuO₄ square, angles 86 to 96°; more O from 3.34 Å]", "Cu2 and Cu4": "8 O (4 at 1.97 and 4 at 2.82 to 2.83 Å) [CuO₄ square; 4 more O at 3.16 to 3.17 Å]", "Ta1 and Ta2": "6 O at 1.92 to 2.04 Å [TaO₆ octahedron, angles 85 to 95°]", "O1, O5, O7 and O9": "2 Cu (1 at 1.95 to 1.97 and 1 at 2.72 to 2.83 Å) and 2 Ta at 2.02 to 2.04 Å", "O2, O6 and O11": "1 Cu at 1.96 to 1.99 Å and 2 Ta at 2.00 to 2.03 Å", "O3, O4, O8 and O10": "2 Ta at 1.92 Å (145 to 152° apart) and 1 Cu at 2.69 to 2.80 Å"}, "shortest_distances_of_other_pairs_Å": {"Cu–Ta": 3.24, "Ta–Ta": 3.66, "Cu–Cu": 3.73}, "lowest_mixture_of_other_formulas": [{"formula": "Ta2O5", "space_group": "C2/c", "share_of_atoms": 0.778, "formation_energy_eV_per_atom": -3.09, "structure_is_by_analogy": true}, {"formula": "CuO", "space_group": "C2/c", "share_of_atoms": 0.222, "formation_energy_eV_per_atom": -0.771, "structure_is_from": "the Materials Project"}], "energy_above_that_mixture_meV_per_atom": 5}, "measured": ["Measured on CuTa2O6 (phase not stated): band gap 2.4 eV (approximate)."], "structure": {"cell": {"a": 7.5, "b": 7.531, "c": 15.042}, "sites": [["Cu", "1a", 0, 0, 0], ["Cu", "1b", 0.5, 0, 0], ["Cu", "1c", 0, 0, 0.5], ["Cu", "1g", 0, 0.5, 0.5], ["Cu", "2r", 0, 0.5, 0.2513], ["Cu", "2s", 0.5, 0, 0.2478], ["Ta", "8A", 0.2508, 0.256, 0.1255], ["Ta", "8A", 0.2557, 0.249, 0.3762], ["O", "4u", 0, 0.1783, 0.404], ["O", "4u", 0, 0.1811, 0.0941], ["O", "4v", 0.5, 0.2969, 0.1483], ["O", "4v", 0.5, 0.3076, 0.3523], ["O", "4w", 0.3061, 0, 0.1611], ["O", "4w", 0.3098, 0, 0.3396], ["O", "4x", 0.184, 0.5, 0.4069], ["O", "4x", 0.205, 0.5, 0.0965], ["O", "4y", 0.3137, 0.184, 0], ["O", "4z", 0.2998, 0.2038, 0.5], ["O", "8A", 0.18, 0.3108, 0.2506]], "relaxed_in": "r²SCAN", "before_relaxation": {"source": "a calculated one from the Materials Project", "space_group": "Pmmm", "cell": {"a": 7.573, "b": 7.605, "c": 15.194}, "sites": [["Cu", "1a", 0, 0, 0], ["Cu", "1b", 0.5, 0, 0], ["Cu", "1c", 0, 0, 0.5], ["Cu", "1g", 0, 0.5, 0.5], ["Cu", "2r", 0, 0.5, 0.2512], ["Cu", "2s", 0.5, 0, 0.248], ["Ta", "8A", 0.2511, 0.2558, 0.1255], ["Ta", "8A", 0.2555, 0.2488, 0.3763], ["O", "4u", 0, 0.178, 0.4037], ["O", "4u", 0, 0.1814, 0.094], ["O", "4v", 0.5, 0.2968, 0.1476], ["O", "4v", 0.5, 0.307, 0.353], ["O", "4w", 0.305, 0, 0.1613], ["O", "4w", 0.3091, 0, 0.3401], ["O", "4x", 0.1847, 0.5, 0.4068], ["O", "4x", 0.2062, 0.5, 0.0969], ["O", "4y", 0.3135, 0.1851, 0], ["O", "4z", 0.2995, 0.2049, 0.5], ["O", "8A", 0.1807, 0.3102, 0.2506]]}}, "notes_on_the_results": {"notes": ["Through their 8 O, Cu1 and Cu3 each share edges with 2 Cu and 8 Ta. Through their 8 O, Cu2 and Cu4 each share edges with 4 Cu and 8 Ta. Through their 8 O, Cu5 and Cu6 each share edges with 1 Cu and 8 Ta. Through its 6 O, each Ta shares edges with 4 Cu, and corners with 6 Ta (Ta–O–Ta 137 to 152°).", "Another structure of this formula, one from OQMD in space group Pmmm too, lies 3 meV per atom below the crystal, which counts as a tie, and has nearly the same volume.", "Whether the band gap is direct is left open, since the calculated cell is nearly 2 copies of a smaller one, whose bands it folds together.", "Without a U, the gap in r²SCAN of a compound with moments on an open d shell can be several times too narrow."]}, "run_times": {"relaxation_and_ground_state": ["The learned potential PET-MAD, first guess at the structure, which DFT may not use (72 atoms): 18 s on 4 vCPUs (AMD EPYC).", "r²SCAN single point, 65 runs: from 13 s (72 atoms, 18 k-points, spin-polarised, light settings) to 3.7 min (144 atoms, 32 k-points, spin-polarised) on 16 vCPUs, summing to 60 min.", "r²SCAN relaxation (72 atoms, 24 k-points, spin-polarised, 5 steps): 40 s on 16 vCPUs (AMD EPYC).", "r²SCAN single point with band energies, 3 runs (72 atoms, spin-polarised): from 33 s (8 k-points, bands at 14 k-points) to 72 s (64 k-points, bands at 22 k-points) on 16 vCPUs (AMD EPYC), summing to 2.6 min.", "r²SCAN+SOC single point with band energies (72 atoms, 8 k-points, bands at 14 k-points): 1.9 min on 16 vCPUs (AMD EPYC).", "Together these used 17 vCPU-hours."]}}